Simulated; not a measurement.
{"material": "amorphous Al₀.₆Y₀.₄O₁.₅ on 3C-SiC", "family": "amorphous insulators on silicon, germanium and other cubic channels", "design": {"channel": "3C-SiC", "host": "Al", "guest": "Y", "share": 0.4, "nitrogen": 0}, "what": "one periodic stack of amorphous Al₀.₆Y₀.₄O₁.₅ and 3C-SiC(001), with two interfaces", "formula": "Al22Y14C60O74Si70", "method": "A stack is periodic, with two abrupt interfaces on 3C-SiC(001), and has no native oxide, interlayer, hydrogen or fixed charge. Both of the channel's faces end in Si. The insulator has just enough extra anions to take the electrons of the faces' cut bonds. The insulator was melted and quenched between the faces by the learned potential PET-MAD, with every mass set to 25 u, under restraints that keep the channel whole, its back bonds free of anions, the anions apart and the film unpolarised. Then r²SCAN relaxed it for up to about eight steps at one k-point, with the channel's inner planes held, and lined up the two sides by the potentials at their atoms. The insulator's edges are medians over 6 cells of the glass alone, which PET-MAD quenched and r²SCAN relaxed. They are from PBE0 with 1/ε∞ of exact exchange, in one snapshot of PET-MAD's zero-point and 300 K vibrations. The channel's edges are HSE06's at r²SCAN's lattice, with the valence edge raised as spin–orbit coupling raises r²SCAN's. The code is our DFT code, but for the channel's lattice and spin–orbit shift and the glass's ε∞, which are VASP's.", "check_against_measurements": {"summary": "This method failed its check, against internal photoemission from one group on 12 channels and photoemission from seven groups on silicon. Between channels, a change in the insulator's conduction edge over the channel's valence edge was 0.68 eV off (root mean square), where 0.5 was allowed and predicting no change gives 0.70. A change of insulator was 0.69 eV off for electrons, against 0.64, and 0.87 for holes, against 0.92. Without silica, both were about twice as far off as predicting no change. Against internal photoemission, the conduction edges of insulators other than silica lay 0.5 eV too low on silicon, on average, and 0.5 eV too high on germanium. Barriers for holes were 0.7 eV too high on average, and Al₂O₃'s and HfO₂'s on silicon 0.9 to 2.3 eV too high. Nine of the alloy channels weren't compared, SiGe among them. The channel's gap, which the barrier for electrons subtracts, is unchecked, as are the density, the permittivity and the bonds.", "properties": {}}, "caveats": ["The potential feels no long-range field, and it sets where the ions near the interface end up, and so the interface's dipole. Melting eight pairs again in r²SCAN moved their mean barriers by up to 0.7 eV, and the standard errors leave that out.", "A stack has a gap if r²SCAN gives it over 0.3 eV at its one k-point. The others are averaged in, and the mean is unsound if they are the majority.", "By our own rule, a cell is partly crystallised if its cations' strongest Bragg peak is over half a perfect crystal's. Glassy ones have 0.15 to 0.4 of it, and some lie between.", "The hybrid's gaps of these glasses can miss those of real films by about 2 eV either way. Silica's is 9.9 eV against a measured 8.9 (Afanas'ev and Stesmans, 2000)."], "this_stack": {"electron_barrier_ev": 3.158, "hole_barrier_ev": 1.255, "r2scan_gap_at_one_k_point_ev": 1.989}, "mean_of_all_stacks": {"electron_barrier_ev": 2.871, "hole_barrier_ev": 1.544, "percent_with_a_gap": 100.0}, "partly_crystallised": false, "strongest_bragg_peak_of_the_cations": 0.239, "mean_atom_of_the_channel_faces": {"bonds_to_insulator_anions": 2.0, "bonds_to_insulator_cations": 0.0, "bonds_along_the_face": 0.0, "share_with_under_four_bonds": 0.0}, "largest_force_left_ev_angstrom": 0.092, "quench_ps": 14.1, "structure_from_learned_potential": {"lattice_angstrom": [[8.708, 4.354, 0.0], [-4.354, 8.708, 0.0], [0.0, 0.0, 30.243]], "sites_fractional": [["Si", 0.0142, 0.0166, 0.4398], ["Si", 0.2985, 0.1008, 0.4261], ["Si", 0.2203, 0.4066, 0.4276], ["Si", 0.5032, 0.4978, 0.4287], ["Si", 0.3873, 0.797, 0.4267], ["Si", 0.6777, 0.8762, 0.4373], ["Si", 0.583, 0.1833, 0.4381], ["Si", 0.9296, 0.3271, 0.4381], ["Si", 0.7965, 0.6027, 0.4296], ["Si", 0.0944, 0.6982, 0.4284], ["C", 0.2541, 0.2534, 0.393], ["C", 0.3463, 0.9478, 0.3929], ["C", 0.4477, 0.6473, 0.3941], ["C", 0.5566, 0.3424, 0.3983], ["C", 0.6499, 0.0414, 0.4012], ["C", 0.7445, 0.7489, 0.3951], ["C", 0.8541, 0.4522, 0.3966], ["C", 0.9514, 0.16, 0.4021], ["C", 0.0432, 0.856, 0.3989], ["C", 0.1542, 0.5538, 0.394], ["Si", 0.0983, 0.2024, 0.3603], ["Si", 0.1942, 0.9, 0.3592], ["Si", 0.3006, 0.6005, 0.3577], ["Si", 0.4055, 0.2996, 0.359], ["Si", 0.5025, 0.9982, 0.36], ["Si", 0.599, 0.6994, 0.3585], ["Si", 0.7039, 0.3967, 0.3608], ["Si", 0.8006, 0.1008, 0.364], ["Si", 0.8964, 0.8029, 0.3606], ["Si", 0.0007, 0.5008, 0.359], ["C", 0.15, 0.05, 0.3239], ["C", 0.45, 0.15, 0.3239], ["C", 0.35, 0.45, 0.3239], ["C", 0.65, 0.55, 0.3239], ["C", 0.55, 0.85, 0.3239], ["C", 0.85, 0.95, 0.3239], ["C", 0.75, 0.25, 0.3239], ["C", 0.05, 0.35, 0.3239], ["C", 0.95, 0.65, 0.3239], ["C", 0.25, 0.75, 0.3239], ["Si", 0.0, 0.0, 0.2879], ["Si", 0.3, 0.1, 0.2879], ["Si", 0.2, 0.4, 0.2879], ["Si", 0.5, 0.5, 0.2879], ["Si", 0.4, 0.8, 0.2879], ["Si", 0.7, 0.9, 0.2879], ["Si", 0.6, 0.2, 0.2879], ["Si", 0.9, 0.3, 0.2879], ["Si", 0.8, 0.6, 0.2879], ["Si", 0.1, 0.7, 0.2879], ["C", 0.25, 0.25, 0.2519], ["C", 0.35, 0.95, 0.2519], ["C", 0.45, 0.65, 0.2519], ["C", 0.55, 0.35, 0.2519], ["C", 0.65, 0.05, 0.2519], ["C", 0.75, 0.75, 0.2519], ["C", 0.85, 0.45, 0.2519], ["C", 0.95, 0.15, 0.2519], ["C", 0.05, 0.85, 0.2519], ["C", 0.15, 0.55, 0.2519], ["Si", 0.1, 0.2, 0.216], ["Si", 0.2, 0.9, 0.216], ["Si", 0.3, 0.6, 0.216], ["Si", 0.4, 0.3, 0.216], ["Si", 0.5, 1.0, 0.216], ["Si", 0.6, 0.7, 0.216], ["Si", 0.7, 0.4, 0.216], ["Si", 0.8, 0.1, 0.216], ["Si", 0.9, 0.8, 0.216], ["Si", 1.0, 0.5, 0.216], ["C", 0.15, 0.05, 0.18], ["C", 0.45, 0.15, 0.18], ["C", 0.35, 0.45, 0.18], ["C", 0.65, 0.55, 0.18], ["C", 0.55, 0.85, 0.18], ["C", 0.85, 0.95, 0.18], ["C", 0.75, 0.25, 0.18], ["C", 0.05, 0.35, 0.18], ["C", 0.95, 0.65, 0.18], ["C", 0.25, 0.75, 0.18], ["Si", 0.0, 0.0, 0.144], ["Si", 0.3, 0.1, 0.144], ["Si", 0.2, 0.4, 0.144], ["Si", 0.5, 0.5, 0.144], ["Si", 0.4, 0.8, 0.144], ["Si", 0.7, 0.9, 0.144], ["Si", 0.6, 0.2, 0.144], ["Si", 0.9, 0.3, 0.144], ["Si", 0.8, 0.6, 0.144], ["Si", 0.1, 0.7, 0.144], ["C", 0.25, 0.25, 0.108], ["C", 0.35, 0.95, 0.108], ["C", 0.45, 0.65, 0.108], ["C", 0.55, 0.35, 0.108], ["C", 0.65, 0.05, 0.108], ["C", 0.75, 0.75, 0.108], ["C", 0.85, 0.45, 0.108], ["C", 0.95, 0.15, 0.108], ["C", 0.05, 0.85, 0.108], ["C", 0.15, 0.55, 0.108], ["Si", 0.1028, 0.2023, 0.0714], ["Si", 0.2007, 0.9013, 0.0737], ["Si", 0.2978, 0.6002, 0.0727], ["Si", 0.3946, 0.2995, 0.0696], ["Si", 0.5034, 0.0013, 0.0698], ["Si", 0.603, 0.6996, 0.0729], ["Si", 0.698, 0.3956, 0.0721], ["Si", 0.7953, 0.0982, 0.0706], ["Si", 0.8991, 0.7996, 0.0733], ["Si", 0.0007, 0.5001, 0.0731], ["C", 0.1516, 0.0473, 0.0366], ["C", 0.4441, 0.1497, 0.0302], ["C", 0.3398, 0.4537, 0.0337], ["C", 0.6497, 0.5479, 0.0379], ["C", 0.5614, 0.8472, 0.0341], ["C", 0.8499, 0.9452, 0.0359], ["C", 0.7402, 0.2459, 0.0326], ["C", 0.0503, 0.355, 0.0353], ["C", 0.9498, 0.6503, 0.0377], ["C", 0.2519, 0.7538, 0.0381], ["Si", 0.9991, 0.0023, 0.0027], ["Si", 0.2989, 0.0658, 0.9973], ["Si", 0.1805, 0.4338, 0.9947], ["Si", 0.4955, 0.5098, 0.0032], ["Si", 0.4079, 0.788, 0.0035], ["Si", 0.7201, 0.874, 0.9958], ["Si", 0.58, 0.2221, 0.9907], ["Si", 0.8989, 0.2972, 0.0029], ["Si", 0.8047, 0.5817, 0.0037], ["Si", 0.0959, 0.7189, 0.0042], ["O", 0.9802, 0.4188, 0.5625], ["Al", 0.8892, 0.7016, 0.6557], ["O", 0.7848, 0.7766, 0.7763], ["O", 0.7552, 0.8226, 0.4805], ["O", 0.3252, 0.2705, 0.6899], ["O", 0.1635, 0.9069, 0.5451], ["Al", 0.1845, 0.3747, 0.7121], ["O", 0.0104, 0.3446, 0.7273], ["O", 0.5349, 0.5016, 0.7781], ["O", 0.82, 0.9623, 0.8602], ["Al", 0.9208, 0.3592, 0.6726], ["O", 0.6454, 0.5555, 0.456], ["O", 0.5178, 0.8396, 0.4566], ["Al", 0.3538, 0.5152, 0.7891], ["O", 0.8373, 0.4636, 0.795], ["O", 0.0467, 0.8585, 0.9762], ["O", 0.5206, 0.3713, 0.5404], ["O", 0.5536, 0.6031, 0.5937], ["O", 0.732, 0.7876, 0.6439], ["Al", 0.4647, 0.8992, 0.571], ["Y", 0.0957, 0.5419, 0.6033], ["O", 0.5163, 0.6057, 0.6844], ["Y", 0.3838, 0.0029, 0.892], ["Y", 0.1751, 0.6912, 0.8566], ["Al", 0.5606, 0.7099, 0.6411], ["O", 0.1124, 0.3754, 0.6564], ["O", 0.9522, 0.1509, 0.9782], ["Al", 0.8412, 0.6433, 0.8119], ["O", 0.4267, 0.147, 0.4559], ["O", 0.3667, 0.921, 0.9739], ["O", 0.8975, 0.5265, 0.6529], ["O", 0.0612, 0.8793, 0.7794], ["O", 0.9329, 0.0081, 0.4851], ["Y", 0.9269, 0.8401, 0.5392], ["O", 0.8623, 0.3701, 0.4856], ["O", 0.5715, 0.1564, 0.7426], ["O", 0.4358, 0.8769, 0.7394], ["O", 0.4512, 0.6497, 0.9753], ["Al", 0.5166, 0.1906, 0.7984], ["O", 0.5597, 0.3369, 0.6351], ["O", 0.2507, 0.1918, 0.8723], ["O", 0.643, 0.8739, 0.5636], ["O", 0.1056, 0.6361, 0.528], ["O", 0.3328, 0.7009, 0.8016], ["Al", 0.7518, 0.141, 0.7286], ["Al", 0.4852, 0.4366, 0.5925], ["O", 0.7588, 0.7133, 0.9729], ["Al", 0.2339, 0.3011, 0.8279], ["O", 0.2452, 0.4789, 0.8367], ["Al", 0.935, 0.3124, 0.7793], ["Y", 0.91, 0.2099, 0.551], ["O", 0.2423, 0.7499, 0.4578], ["O", 0.9723, 0.1846, 0.8928], ["O", 0.5423, 0.3803, 0.9739], ["Y", 0.5303, 0.4042, 0.7057], ["Y", 0.7394, 0.7849, 0.8948], ["O", 0.4167, 0.0676, 0.5509], ["Al", 0.912, 0.8652, 0.7447], ["Al", 0.5576, 0.1964, 0.5364], ["O", 0.3592, 0.457, 0.4552], ["Y", 0.228, 0.7799, 0.7362], ["O", 0.6871, 0.6147, 0.8441], ["Al", 0.2533, 0.2804, 0.6341], ["Al", 0.9546, 0.5185, 0.5156], ["O", 0.2593, 0.5171, 0.7377], ["Al", 0.1345, 0.2162, 0.9168], ["Y", 0.4275, 0.0231, 0.687], ["O", 0.4573, 0.8626, 0.6288], ["O", 0.852, 0.4412, 0.9756], ["O", 0.2371, 0.1091, 0.9506], ["O", 0.7526, 0.2995, 0.6967], ["O", 0.6559, 0.1823, 0.4855], ["O", 0.1168, 0.1897, 0.5364], ["O", 0.8874, 0.2351, 0.6299], ["O", 0.4006, 0.7635, 0.5373], ["O", 0.888, 0.9869, 0.5918], ["Al", 0.7172, 0.9535, 0.6116], ["O", 0.8298, 0.1693, 0.7811], ["O", 0.4862, 0.0375, 0.8263], ["Y", 0.7504, 0.1434, 0.8906], ["O", 0.7343, 0.949, 0.9492], ["O", 0.0875, 0.3674, 0.4566], ["O", 0.2146, 0.9467, 0.6903], ["O", 0.6478, 0.0609, 0.6552], ["Y", 0.6177, 0.668, 0.5272], ["Y", 0.5359, 0.8203, 0.8014], ["O", 0.1735, 0.3597, 0.9481], ["O", 0.9832, 0.7654, 0.7017], ["O", 0.9571, 0.6851, 0.8532], ["O", 0.8699, 0.0095, 0.7109], ["O", 0.6834, 0.1592, 0.5766], ["O", 0.3682, 0.2967, 0.7892], ["O", 0.1427, 0.5903, 0.9739], ["O", 0.1719, 0.0502, 0.4555], ["O", 0.5308, 0.8316, 0.879], ["O", 0.9531, 0.6369, 0.4557], ["Al", 0.228, 0.076, 0.5575], ["O", 0.8302, 0.6333, 0.5356], ["Y", 0.0289, 0.03, 0.8352], ["Y", 0.0348, 0.9769, 0.6518], ["Al", 0.6598, 0.4536, 0.8172], ["O", 0.3073, 0.4231, 0.6031], ["O", 0.5799, 0.1513, 0.9426], ["O", 0.0137, 0.756, 0.6156], ["O", 0.078, 0.2477, 0.8069], ["Al", 0.2327, 0.7606, 0.5212], ["Al", 0.7016, 0.223, 0.6334], ["O", 0.6273, 0.2879, 0.8374], ["O", 0.1936, 0.905, 0.871], ["O", 0.2213, 0.1122, 0.6167]]}, "structure_after_r2scan": {"lattice_angstrom": [[8.708, 4.354, 0.0], [-4.354, 8.708, 0.0], [0.0, 0.0, 30.243]], "sites_fractional": [["Si", 0.0155, 0.0169, 0.44], ["Si", 0.3001, 0.1011, 0.4259], ["Si", 0.2212, 0.406, 0.4277], ["Si", 0.5039, 0.4976, 0.4284], ["Si", 0.3898, 0.798, 0.4264], ["Si", 0.6799, 0.8757, 0.4368], ["Si", 0.5848, 0.1838, 0.4363], ["Si", 0.9291, 0.3276, 0.4383], ["Si", 0.7983, 0.6045, 0.4297], ["Si", 0.0971, 0.6988, 0.4284], ["C", 0.2547, 0.2534, 0.3929], ["C", 0.3469, 0.948, 0.3927], ["C", 0.4488, 0.6477, 0.394], ["C", 0.5568, 0.343, 0.3976], ["C", 0.6506, 0.041, 0.4003], ["C", 0.7457, 0.7489, 0.3946], ["C", 0.8544, 0.4529, 0.3968], ["C", 0.9512, 0.1599, 0.4023], ["C", 0.0445, 0.856, 0.399], ["C", 0.1552, 0.5538, 0.3941], ["Si", 0.0985, 0.2025, 0.3607], ["Si", 0.1948, 0.9003, 0.3594], ["Si", 0.3012, 0.6006, 0.3579], ["Si", 0.4055, 0.2998, 0.359], ["Si", 0.5028, 0.998, 0.3599], ["Si", 0.5998, 0.6996, 0.3585], ["Si", 0.7045, 0.3974, 0.3609], ["Si", 0.801, 0.1007, 0.3639], ["Si", 0.8973, 0.8028, 0.3607], ["Si", 0.0012, 0.501, 0.3593], ["C", 0.15, 0.05, 0.3239], ["C", 0.45, 0.15, 0.3239], ["C", 0.35, 0.45, 0.3239], ["C", 0.65, 0.55, 0.3239], ["C", 0.55, 0.85, 0.3239], ["C", 0.85, 0.95, 0.3239], ["C", 0.75, 0.25, 0.3239], ["C", 0.05, 0.35, 0.3239], ["C", 0.95, 0.65, 0.3239], ["C", 0.25, 0.75, 0.3239], ["Si", 0.0, 0.0, 0.2879], ["Si", 0.3, 0.1, 0.2879], ["Si", 0.2, 0.4, 0.2879], ["Si", 0.5, 0.5, 0.2879], ["Si", 0.4, 0.8, 0.2879], ["Si", 0.7, 0.9, 0.2879], ["Si", 0.6, 0.2, 0.2879], ["Si", 0.9, 0.3, 0.2879], ["Si", 0.8, 0.6, 0.2879], ["Si", 0.1, 0.7, 0.2879], ["C", 0.25, 0.25, 0.2519], ["C", 0.35, 0.95, 0.2519], ["C", 0.45, 0.65, 0.2519], ["C", 0.55, 0.35, 0.2519], ["C", 0.65, 0.05, 0.2519], ["C", 0.75, 0.75, 0.2519], ["C", 0.85, 0.45, 0.2519], ["C", 0.95, 0.15, 0.2519], ["C", 0.05, 0.85, 0.2519], ["C", 0.15, 0.55, 0.2519], ["Si", 0.1, 0.2, 0.216], ["Si", 0.2, 0.9, 0.216], ["Si", 0.3, 0.6, 0.216], ["Si", 0.4, 0.3, 0.216], ["Si", 0.5, 1.0, 0.216], ["Si", 0.6, 0.7, 0.216], ["Si", 0.7, 0.4, 0.216], ["Si", 0.8, 0.1, 0.216], ["Si", 0.9, 0.8, 0.216], ["Si", 1.0, 0.5, 0.216], ["C", 0.15, 0.05, 0.18], ["C", 0.45, 0.15, 0.18], ["C", 0.35, 0.45, 0.18], ["C", 0.65, 0.55, 0.18], ["C", 0.55, 0.85, 0.18], ["C", 0.85, 0.95, 0.18], ["C", 0.75, 0.25, 0.18], ["C", 0.05, 0.35, 0.18], ["C", 0.95, 0.65, 0.18], ["C", 0.25, 0.75, 0.18], ["Si", 0.0, 0.0, 0.144], ["Si", 0.3, 0.1, 0.144], ["Si", 0.2, 0.4, 0.144], ["Si", 0.5, 0.5, 0.144], ["Si", 0.4, 0.8, 0.144], ["Si", 0.7, 0.9, 0.144], ["Si", 0.6, 0.2, 0.144], ["Si", 0.9, 0.3, 0.144], ["Si", 0.8, 0.6, 0.144], ["Si", 0.1, 0.7, 0.144], ["C", 0.25, 0.25, 0.108], ["C", 0.35, 0.95, 0.108], ["C", 0.45, 0.65, 0.108], ["C", 0.55, 0.35, 0.108], ["C", 0.65, 0.05, 0.108], ["C", 0.75, 0.75, 0.108], ["C", 0.85, 0.45, 0.108], ["C", 0.95, 0.15, 0.108], ["C", 0.05, 0.85, 0.108], ["C", 0.15, 0.55, 0.108], ["Si", 0.1028, 0.2017, 0.0712], ["Si", 0.2008, 0.9016, 0.0733], ["Si", 0.2978, 0.6005, 0.0726], ["Si", 0.395, 0.2993, 0.0695], ["Si", 0.5031, 0.001, 0.0694], ["Si", 0.6036, 0.6999, 0.0725], ["Si", 0.6978, 0.3958, 0.072], ["Si", 0.7957, 0.0984, 0.0705], ["Si", 0.8989, 0.7998, 0.0731], ["Si", 0.0005, 0.5004, 0.073], ["C", 0.1517, 0.0477, 0.0363], ["C", 0.4432, 0.1496, 0.0303], ["C", 0.3409, 0.4536, 0.0346], ["C", 0.6497, 0.5479, 0.038], ["C", 0.5621, 0.8475, 0.034], ["C", 0.85, 0.9457, 0.0362], ["C", 0.7403, 0.2463, 0.0331], ["C", 0.0501, 0.3544, 0.0362], ["C", 0.9491, 0.6505, 0.038], ["C", 0.2521, 0.7538, 0.0382], ["Si", 0.9989, 0.0017, 0.0025], ["Si", 0.2986, 0.0652, 0.9963], ["Si", 0.1826, 0.4319, 0.9965], ["Si", 0.4953, 0.5089, 0.0034], ["Si", 0.4083, 0.7877, 0.0036], ["Si", 0.7218, 0.8756, 0.9956], ["Si", 0.5804, 0.2217, 0.9917], ["Si", 0.8993, 0.2979, 0.0035], ["Si", 0.8044, 0.5827, 0.0039], ["Si", 0.096, 0.7169, 0.0042], ["O", 0.9901, 0.4172, 0.5613], ["Al", 0.9021, 0.6916, 0.655], ["O", 0.7895, 0.7731, 0.775], ["O", 0.7598, 0.8202, 0.4795], ["O", 0.3406, 0.2584, 0.6897], ["O", 0.1771, 0.9056, 0.5451], ["Al", 0.1999, 0.3633, 0.7118], ["O", 0.0255, 0.3457, 0.7277], ["O", 0.5569, 0.4876, 0.7746], ["O", 0.8208, 0.9675, 0.8587], ["Al", 0.9345, 0.3515, 0.6728], ["O", 0.6465, 0.5552, 0.4556], ["O", 0.5205, 0.8405, 0.4561], ["Al", 0.3754, 0.5082, 0.788], ["O", 0.8511, 0.4669, 0.796], ["O", 0.0466, 0.8567, 0.9767], ["O", 0.5266, 0.3706, 0.5388], ["O", 0.5686, 0.5947, 0.5933], ["O", 0.7429, 0.7739, 0.6442], ["Al", 0.483, 0.8962, 0.5701], ["Y", 0.1091, 0.5311, 0.6031], ["O", 0.5036, 0.6077, 0.6824], ["Y", 0.3891, 0.0047, 0.89], ["Y", 0.1661, 0.7272, 0.8333], ["Al", 0.5722, 0.7035, 0.6394], ["O", 0.1265, 0.3601, 0.6561], ["O", 0.9498, 0.1513, 0.9789], ["Al", 0.8454, 0.6459, 0.8125], ["O", 0.4301, 0.146, 0.4549], ["O", 0.3694, 0.9208, 0.9742], ["O", 0.9146, 0.5183, 0.6527], ["O", 0.0563, 0.8671, 0.7847], ["O", 0.9403, 0.0078, 0.4867], ["Y", 0.9367, 0.8383, 0.5399], ["O", 0.8654, 0.3722, 0.486], ["O", 0.5871, 0.1678, 0.7438], ["O", 0.5011, 0.8779, 0.7324], ["O", 0.4517, 0.6489, 0.976], ["Al", 0.5269, 0.1971, 0.7997], ["O", 0.5742, 0.3331, 0.6347], ["O", 0.2688, 0.2111, 0.8749], ["O", 0.6613, 0.8693, 0.5644], ["O", 0.1152, 0.6351, 0.5273], ["O", 0.3709, 0.6996, 0.7909], ["Al", 0.7694, 0.1429, 0.7314], ["Al", 0.4971, 0.4299, 0.5917], ["O", 0.7587, 0.7143, 0.9732], ["Al", 0.2432, 0.3185, 0.8306], ["O", 0.2487, 0.4993, 0.8315], ["Al", 0.9509, 0.3204, 0.7803], ["Y", 0.9283, 0.2061, 0.5523], ["O", 0.2456, 0.7512, 0.4577], ["O", 0.9813, 0.1842, 0.8929], ["O", 0.5415, 0.3788, 0.9744], ["Y", 0.5434, 0.3926, 0.7058], ["Y", 0.7536, 0.7853, 0.8949], ["O", 0.4356, 0.0637, 0.5498], ["Al", 0.9224, 0.8583, 0.745], ["Al", 0.572, 0.198, 0.5341], ["O", 0.3604, 0.4568, 0.4548], ["Y", 0.3423, 0.7329, 0.7182], ["O", 0.6886, 0.6162, 0.8427], ["Al", 0.2685, 0.2704, 0.6335], ["Al", 0.9625, 0.5179, 0.5152], ["O", 0.2893, 0.5007, 0.7343], ["Al", 0.1432, 0.2178, 0.9167], ["Y", 0.4467, 0.0283, 0.6843], ["O", 0.4704, 0.8538, 0.6273], ["O", 0.852, 0.4417, 0.9764], ["O", 0.2336, 0.0989, 0.9491], ["O", 0.7685, 0.2963, 0.6974], ["O", 0.6629, 0.1847, 0.4825], ["O", 0.1399, 0.1923, 0.5428], ["O", 0.8978, 0.2372, 0.6283], ["O", 0.414, 0.7613, 0.5366], ["O", 0.9045, 0.9783, 0.5953], ["Al", 0.7364, 0.9387, 0.6141], ["O", 0.8508, 0.1731, 0.7828], ["O", 0.49, 0.0414, 0.8242], ["Y", 0.7582, 0.1407, 0.8944], ["O", 0.7464, 0.9506, 0.9492], ["O", 0.0886, 0.3663, 0.4567], ["O", 0.2495, 0.9138, 0.6897], ["O", 0.6593, 0.0572, 0.6513], ["Y", 0.6288, 0.6612, 0.5268], ["Y", 0.5617, 0.832, 0.8022], ["O", 0.1821, 0.352, 0.9515], ["O", 0.9857, 0.7669, 0.6996], ["O", 0.9543, 0.692, 0.8549], ["O", 0.883, 0.0092, 0.7133], ["O", 0.7014, 0.1687, 0.5727], ["O", 0.3797, 0.3051, 0.7926], ["O", 0.1411, 0.5849, 0.9758], ["O", 0.173, 0.0531, 0.4553], ["O", 0.5467, 0.8422, 0.8791], ["O", 0.9563, 0.6376, 0.4556], ["Al", 0.2482, 0.0699, 0.5594], ["O", 0.8402, 0.6332, 0.5359], ["Y", 0.0239, 0.0429, 0.8323], ["Y", 0.0629, 0.9486, 0.6549], ["Al", 0.6739, 0.4515, 0.8172], ["O", 0.3211, 0.4167, 0.604], ["O", 0.5843, 0.1483, 0.9443], ["O", 0.0293, 0.7441, 0.6151], ["O", 0.0922, 0.2574, 0.8083], ["Al", 0.244, 0.7582, 0.5215], ["Al", 0.7158, 0.2187, 0.6302], ["O", 0.6401, 0.2878, 0.8388], ["O", 0.2009, 0.918, 0.8647], ["O", 0.2529, 0.0972, 0.6191]]}, "definitions": "The barrier for holes is the channel's valence edge less the insulator's, and that for electrons is the insulator's conduction edge less the channel's. By our own rule, the glass's valence edge passes over one filled level for every 20 anions, which in oxides usually puts it 0.2 to 0.7 eV under the highest, and with nitrogen can put it further. Its conduction edge passes over up to as many empty levels that are spread over fewer than ten atoms.", "run_times": ["r²SCAN and HSE06 on the channel's crystal in our DFT code (8 atoms): 9 s on 16 vCPUs (AMD EPYC).", "melt, quench and vibrations of the glass with PET-MAD, 6 runs (110 atoms): 780 to 2,327 s each on 4 vCPUs (AMD EPYC, Intel Xeon).", "r²SCAN relaxation of the glass in our DFT code, 6 runs (110 atoms): 88 to 298 s each on 16 vCPUs (AMD EPYC, Intel Xeon).", "levels of the glass in our DFT code, once with HSE06 and twice with dielectric-dependent PBE0, 6 runs (110 atoms): 151 to 569 s each on 16 vCPUs (AMD EPYC).", "melt and quench of the insulator on the channel with PET-MAD, 10 runs (240 atoms): 718 to 1,574 s each on 16 vCPUs (AMD EPYC, Intel Xeon).", "r²SCAN relaxation of the stack in our DFT code, 10 runs (240 atoms): 72 to 208 s each on 16 vCPUs (AMD EPYC, Intel Xeon)."]}